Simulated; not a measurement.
{"formula": "C12H14Cl2N2", "space_group": "Pnnm", "property": "orbital make-up of the electronic states", "method": {"name": "r²SCAN+rVV10, with Löwdin's projections of the states", "program": "our DFT code", "known_error": "In our tests on 61 crystals, our DFT code and VASP agreed within 0.05 eV on a centre and 1 point on a share nine times in ten, but another choice of orbitals often changes a share by 10 to 60% of itself, and typically moves a centre by 0.1 eV, or by 0.3 for an early metal's d and 0.7 for a metal's p."}, "notes": ["Our DFT code projects the states on free atoms' orbitals, made orthogonal by Löwdin's method, and our own script averages over energy, so counts and shares are approximate.", "A shell's centre is the mean energy of the middle 80% of its filled states, over all its element's atoms, and its marks are the means around their 10% and 90% points. Its count includes its share of the bonds, so a formally empty shell has one too.", "Energies are from the valence-band top, and states are counted down to −12 eV. A shell may have gaps between its marks, so its centre is a mean and needn't be a level. Weight in a distant band can pull a mark far out, and the centre too.", "The shares of the highest filled and the lowest empty state are means over any states that are degenerate with them. Those within 0.3 eV can differ, since a flatter band nearby can outweigh that state.", "The rest of the states lies in shells that aren't named, such as most elements' outer s, or in no orbital, as between the atoms.", "The remaining notes are on the crystal's structure and ground state.", "In a crystal of molecules, the gap in r²SCAN+rVV10 was typically 35 to 45% narrower than by G₀W₀ in our tests."], "caution": "Some of these results are doubtful; see the notes after them.", "values": {"filled_shells": {"C 2p": {"electrons_per_atom": 2.8, "centre_eV": -5.19, "lower_mark_eV": -9.2, "upper_mark_eV": -1.7}, "H 1s": {"electrons_per_atom": 0.7, "centre_eV": -5.67, "lower_mark_eV": -9.3, "upper_mark_eV": -3.6}, "N 2p": {"electrons_per_atom": 2.7, "centre_eV": -6.13, "lower_mark_eV": -10.0, "upper_mark_eV": -2.3}, "Cl 3p": {"electrons_per_atom": 5.7, "centre_eV": -0.17, "lower_mark_eV": -0.4, "upper_mark_eV": -0.1}}, "shares_within_0.3_eV_of_the_valence_band_top_percent": {"Cl 3p": 92, "C 2p": 5, "the rest": 2}, "shares_within_0.3_eV_of_the_conduction_band_bottom_percent": {"C 2p": 69, "N 2p": 24, "H 1s": 3, "Cl 3p": 2, "the rest": 2}, "shares_of_the_highest_filled_state_percent": {"Cl 3p": 91, "C 2p": 7, "the rest": 1}, "shares_of_the_lowest_empty_state_percent": {"C 2p": 67, "N 2p": 25, "H 1s": 4, "Cl 3p": 2, "the rest": 3}}, "structure": {"cell": {"a": 6.34, "b": 13.113, "c": 7.105}, "sites": [["C", "4g", 0.0971, 0.0309, 0], ["C", "4g", 0.3309, 0.8028, 0], ["C", "8h", 0.1196, 0.6141, 0.3352], ["C", "8h", 0.1935, 0.0608, 0.1686], ["H", "4g", 0.3767, 0.7224, 0], ["H", "8h", 0.0323, 0.6351, 0.2094], ["H", "8h", 0.1287, 0.0412, 0.3045], ["H", "8h", 0.2569, 0.3211, 0.3725], ["N", "4g", 0.4727, 0.138, 0], ["Cl", "4g", 0.2711, 0.3698, 0]], "relaxed_in": "r²SCAN+rVV10", "starting_structure": "a measured one from the Crystallography Open Database"}, "ground_state": {"method": "r²SCAN+rVV10", "program": "our DFT code", "energy_above_hull_meV_per_atom": 213, "magnetic_order": "none"}, "notes_on_the_results": {"notes": ["What a shell has below the lowest energy that is counted, as in the 2s bands of N, O and F, is left out, so its count can be short. That limit may run through a band here, so the marks and centres of N 2p may depend on it.", "The remaining notes are on the crystal's structure and ground state.", "Another structure of this formula, a measured one (COD 1556810) in space group P-1, made of separate Cl and C₁₂H₁₄N₂ groups whose atoms are bonded differently, lies 62 meV per atom below the crystal."]}, "run_times": {"this_property": ["Our DFT code, r²SCAN+rVV10 single point with density of states (60 atoms, 48 k-points, 360-point k-mesh for the density of states): 36 s on 16 vCPUs (AMD EPYC)."]}}